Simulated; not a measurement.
{"formula": "Pb3Bi2Se2S4", "space_group": "R-3m", "property": "spin–orbit splittings at the band edges", "method": {"name": "r²SCAN with spin–orbit coupling", "program": "dft", "known_error": "In our tests on 11 semiconductors with no atom heavier than tellurium, r²SCAN's split-off energies were typically 5% under the measured ones (in Carrier and Wei, arXiv:cond-mat/0403409), while its gaps are usually too narrow, and its spin splittings have had only one test against measurement (Sakano et al., arXiv:1205.3005)."}, "notes": ["The bands, and so the gap, were made self-consistent with spin–orbit coupling, with no atom moved.", "The crystal has an inversion, which with time reversal keeps every level twofold, so no band's spins are split.", "Coordinates of k are in the reciprocal axes of the conventional cell.", "The remaining notes are on the crystal's structure and ground state.", "The ground state's two gaps alone don't show whether spin–orbit coupling has inverted the bands.", "Without spin–orbit coupling, the gap in r²SCAN+rVV10 of a compound of Pb, Bi or Po can be far wider than the real one, as it is in PbTe and Bi₂Te₃.", "With spin–orbit coupling a gap in r²SCAN+rVV10 is usually too narrow, unless the bands are inverted, so it needn't be nearer the real one than the gap without."], "caution": "Some of these results are doubtful; see the notes after them.", "structure": {"cell": {"a": 4.149, "c": 59.847}, "sites": [["Pb", "3a", 0, 0, 0], ["Pb", "6c", 0, 0, 0.275], ["Bi", "6c", 0, 0, 0.4507], ["Se", "6c", 0, 0, 0.1902], ["S", "6c", 0, 0, 0.0872], ["S", "6c", 0, 0, 0.3624]], "relaxed_in": "r²SCAN+rVV10", "starting_structure": "a guess, made by putting other elements into another crystal's structure, and relaxing or resizing it with learned potentials"}, "values": {"r²SCAN_gap_without_the_coupling_eV": 0.7, "r²SCAN_gap_with_the_coupling_eV": 0.16, "valence_top_at": "zone-boundary point k = (0, 0, 1.5)", "conduction_bottom_at": "zone-boundary point k = (0, 0, 1.5)", "valence_spin_splitting_meV": 0, "valence_spin_splitting_coefficient_α_eV_Å": 0, "conduction_spin_splitting_meV": 0, "conduction_spin_splitting_coefficient_α_eV_Å": 0}, "ground_state": {"method": "r²SCAN+rVV10", "program": "dft", "energy_above_hull_meV_per_atom": 5, "magnetic_order": "none"}, "notes_on_the_results": {"notes": ["In so narrow a gap the coupling may have inverted the bands, which this calculation doesn't check.", "Without the coupling, neither edge is a threefold level that lies clear of the other bands, so no split-off energy is given."]}, "run_times": {"this_property": ["r²SCAN single point, 2 runs (11 atoms): 10 s (49 k-points) and 20 s (169 k-points) on 4 vCPUs (Intel Xeon).", "r²SCAN single point with band energies, 2 runs (11 atoms, 100 k-points): 11 s (bands at 3 k-points) and 22 s (bands at 48 k-points) on 4 vCPUs (Intel Xeon).", "r²SCAN+SOC single point with band energies (11 atoms, 49 k-points, with a search for the band edges over many further k-points): 18 s on 16 vCPUs (Intel Xeon).", "Together these used 9.0 vCPU-minutes."]}}